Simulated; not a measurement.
{"formula": "PdAu3", "space_group": "Pm-3m", "property": "relaxed structure and ground state", "method": {"name": "optB88-vdW", "program": "VASP 6.6.1", "in_general": "The crystal is relaxed with density functional theory in VASP, a plane-wave PAW code, using optB88-vdW, a nonlocal van der Waals functional, with spin. DFT starts from a learned potential's guess (PET-MAD or PET-OMat) where that lies near the starting structure, and from the starting structure too where the guess goes far. A few collinear magnetic orders are tried wherever a moment survives, and the relaxation keeps the starting symmetry unless such an order lowers it. All this is at 0 K, for perfectly ordered crystals, without zero-point energy, spin–orbit coupling or a Hubbard U. VASP gives the energies, forces and stresses, and our own optimiser moves the atoms and the cell, with the stress corrected for the finite cutoff.", "caveats": ["It usually exists as a random alloy. This is an ordered model of it, of the Cu₃Au type."]}, "values": {"volume_Å3_per_atom": 17.27, "density_g_per_cm3": 16.77, "formation_energy_eV_per_atom": -0.076, "band_gap_eV": 0.0, "magnetic_order": "none"}, "structure": {"cell": {"a": 4.103}, "sites": [["Pd", "1a", 0, 0, 0], ["Au", "3c", 0, 0.5, 0.5]], "relaxed_in": "optB88-vdW", "starting_structure": "a calculated one from the Materials Project", "before_relaxation": {"space_group": "Pm-3m", "cell": {"a": 4.071}, "sites": [["Pd", "1a", 0, 0, 0], ["Au", "3c", 0, 0.5, 0.5]]}}, "notes_on_the_results": {"notes": ["Relaxed PdAu₃: space group Pm-3m, 4 atoms in the primitive cell, 17.27 Å³ per atom, 16.77 g/cm³", "Neighbours: Pd has 12 Au at 2.90 Å [cuboctahedron]. Au has 4 Pd at 2.90 Å and 8 Au at 2.90 Å [cuboctahedron].", "Formation energy: −0.076 eV per atom, from fcc Pd (space group Fm-3m, ferromagnetic in optB88-vdW, unlike the real metal) and fcc Au (space group Fm-3m).", "Magnetism: no moments. No lower state came from starting with parallel spins.", "Band gap (optB88-vdW): none, so it is a metal. The density of states at the Fermi level, averaged over about 0.1 eV, is 0.34 per eV per atom."]}, "run_times": {"this_calculation": ["The learned potential PET-MAD, first guess at the structure, which DFT may not use (4 atoms): 17 s on 4 vCPUs (AMD EPYC).", "VASP, optB88-vdW single point, 3 runs (4 atoms, light settings): from 18 s (5×5×5 k-mesh, spin-polarised) to 33 s (500 k-points, spin-polarised) on 16 vCPUs (AMD EPYC), summing to 74 s.", "The learned potential PET-OMat, finite-difference Hessian to precondition DFT's relaxation, 2 runs (4 atoms): 7 to 9 s each on 4 vCPUs (AMD EPYC).", "VASP, optB88-vdW relaxation, 2 runs (4 atoms): 73 s (7×7×7 k-mesh, 2 steps) and 1.7 min (1,458 k-points, 3 steps) on 16 vCPUs (AMD EPYC).", "VASP, optB88-vdW single point with band energies (4 atoms, 686 k-points, bands at 78 k-points): 74 s on 16 vCPUs (Intel Xeon).", "Together these used 89 vCPU-minutes."]}}